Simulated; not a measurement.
{"formula": "CdZrBr6", "space_group": "P-31c", "property": "effective masses", "method": {"name": "r²SCAN+rVV10 without spin–orbit coupling or phonons, as the bare bands' conductivity masses, averaged over each edge's carriers at 300 K", "program": "The DFT code and BoltzTraP2 26.3.1"}, "notes": ["A carrier's mass is the harmonic mean over directions.", "The distance to the next band is the least at one k-point, among the states within 0.1 eV of the edge.", "Spin–orbit coupling splits a degenerate valence top, and can make the holes' density-of-states mass lighter.", "Coordinates of k are in the reciprocal axes of the conventional cell.", "The remaining notes are on the crystal's structure and ground state.", "The gap of a halide in r²SCAN+rVV10 is typically 25 to 35% too narrow, by our tests."], "caution": "Some of these results are doubtful; see the notes after them.", "structure": {"cell": {"a": 6.772, "c": 12.474}, "sites": [["Cd", "2a", 0, 0, 0.25], ["Zr", "2c", "1/3", "2/3", 0.25], ["Br", "12i", 0.0204, 0.3485, 0.1258]], "relaxed_in": "r²SCAN+rVV10", "starting_structure": "a calculated one, made by putting other elements into a structure from the Materials Project or the Crystallography Open Database and relaxing it with the learned potential PET-OMat"}, "values": {"electron_mass_mₑ": 3.4, "electron_masses_by_direction_mₑ": {"in the ab plane": 2.3, "along c": 36}, "electron_density_of_states_mass_mₑ": 6.9, "effective_density_of_conduction_states_at_300_K_per_cm3": 4.5e+20, "conduction_bottom_at": "Γ", "distance_to_the_next_conduction_band_eV": 0.0, "hole_mass_mₑ": 3.4, "hole_masses_by_direction_mₑ": {"in the ab plane": 3.0, "along c": 4.9}, "hole_density_of_states_mass_mₑ": 12, "effective_density_of_valence_states_at_300_K_per_cm3": 1e+21, "valence_top_at": "near k = (0.67, −0.33, 0.17)", "distance_to_the_next_valence_band_eV": 0.0}, "ground_state": {"method": "r²SCAN+rVV10", "program": "dft", "energy_above_hull_meV_per_atom": 6, "magnetic_order": "none"}, "notes_on_the_results": {"notes": ["Two bands meet at the valence top, to within 5 meV.", "With spin–orbit coupling the valence top is at Γ, so the holes' masses may differ from these."], "on_the_method": {"known_error": "We have no test on bands as narrow as its electrons' and holes', whose masses depend strongly on the functional, and whose real carriers often hop as small polarons."}}, "run_times": {"this_property": ["r²SCAN+rVV10 single point with band energies, 5 runs (16 atoms, 32 k-points): from 8 s (bands at 24 k-points) to 21 s (bands at 90 k-points) on 16 vCPUs, summing to 78 s.", "r²SCAN+rVV10 single point with band energies (16 atoms, 32 k-points, bands at 1 k-point): 12 s on 4 vCPUs (Intel Xeon).", "BoltzTraP2, band interpolation and Boltzmann transport (16 atoms, 17 bands, 221 irreducible k-points): 9 s on 4 vCPUs (AMD EPYC).", "Together these used 22 vCPU-minutes."]}}